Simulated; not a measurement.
{"formula": "MgCdTe2", "space_group": "Pmn2_1", "property": "point defect", "of": {"defect": "Ni on Mg's site"}, "method": {"name": "r²SCAN+rVV10 supercell at one k-point, searched from several starting structures in PBEsol, corrected for its size, and set against HSE06's band edges", "program": "VASP 6.6.1, with our DFT code for the band edges and the permittivity, and pydefect 0.10.1 for the correction", "known_error": "Twenty-nine levels of Ti to Cu, nearly all in tetrahedral semiconductors, were 0.2 eV from measured ones on average, but both in gaps of over 3.5 eV were 0.8 too high; formation energies were 0.5 eV off for Schottky and Frenkel pairs, nearly all in halides, and a like calculation of neutral oxygen vacancies was 0.8 eV off."}, "notes": ["Charges from +4 to −2 were calculated, in a supercell of 48 atoms whose images lie 10.9 Å apart. There, at one mean-value k-point, away from Γ, VASP relaxed 33 defect structures with PBEsol, and then, with r²SCAN+rVV10, the best at each charge that the defect held. A relaxation stops, often at its first step in the second functional, once it is predicted to gain under 4 meV more in the first or 8 meV in the second, and that gain is counted. One that runs out of steps may have up to 50 meV left. The size correction (after Kumagai and Oba) uses a static permittivity of 8.4 to 8.8 by axis.", "Where Ni has a partly filled d or f shell, its levels are less sure, since r²SCAN misplaces such a shell.", "The remaining notes are on the crystal's structure and ground state.", "The gap in r²SCAN+rVV10 is typically 20 to 30% too narrow, by our tests.", "With spin–orbit coupling a gap in r²SCAN+rVV10 is usually too narrow, so it needn't be nearer the real one than the gap without."], "caution": "Some of these results are doubtful; see the notes after them.", "values": {"host_band_gap_eV": 2.35, "stable_charges": [1, 0, -1], "transition_levels": [{"charges": "+1/0", "above_valence_band_eV": 0.15, "below_conduction_band_eV": 2.2}, {"charges": "0/-1", "above_valence_band_eV": 1.52, "below_conduction_band_eV": 0.83}], "formation_energy_with_fermi_level_at_valence_band_top_eV": {"+2": 1.41, "+1": 0.78, "0": 0.93, "-1": 2.45, "-2": 5.2}, "formation_energy_with_fermi_level_in_mid_gap_eV": 0.93, "growth_for_these_energies": {"favours_the_defect": "most", "chemical_potentials_from_elements_at_0_K_eV": {"Ni": 0.0, "Mg": -1.64}, "in_equilibrium_with": ["solid MgTe from the Materials Project", "solid NiTe (structure by analogy)"]}, "unpaired_electrons": {"+1": 3, "0": 2, "-1": 1}, "capture_of_a_carrier": {"charge_before": -1, "captures": "hole", "zero_phonon_line_eV": 1.52, "relaxation_energy_eV": 0.17, "mean_phonon_energy_meV": 22, "huang_rhys_factor": 7.4, "classical_barrier_to_nonradiative_capture_eV": 2.74, "emission_peak_if_radiative_eV": 1.35, "emission_width_at_300_K_eV": 0.23}}, "structure": {"cell": {"a": 4.587, "b": 7.908, "c": 7.498}, "sites": [["Mg", "2a", 0, 0.0815, 0], ["Cd", "2a", 0, 0.4142, 0.4996], ["Te", "2a", 0, 0.0777, 0.372], ["Te", "2a", 0, 0.4134, 0.8768]], "relaxed_in": "r²SCAN+rVV10", "starting_structure": "a calculated one from the Alexandria database"}, "ground_state": {"method": "r²SCAN+rVV10", "program": "our DFT code", "energy_above_hull_meV_per_atom": 3, "magnetic_order": "none"}, "notes_on_the_results": {"notes": ["Aligned by the mean electrostatic potential, HSE06's valence-band top lies 0.25 eV below r²SCAN+rVV10's, and its conduction-band bottom 0.11 eV above r²SCAN+rVV10's, whose gap is 2.00 eV with the supercell's settings. These values leave out spin–orbit coupling, which narrows the ground state's gap by 0.22 eV. Unless it is said below, a deep level stays put while those edges move, so its depth changes by that edge's shift.", "At a charge of 0, with two unpaired electrons and 80% of the atoms' spin on one Ni, it has 4 Te at 2.59 to 2.61 Å, where Mg had 4 Te at 2.79 Å. At a charge of −1, with one unpaired electron and 92% of the atoms' spin on one Ni, it has 4 Te at 2.57 to 2.60 Å, where Mg had 4 Te at 2.79 Å. At a charge of +1, with three unpaired electrons and 59% of the atoms' spin on one Ni, it has 4 Te at 2.54 to 2.57 Å, where Mg had 4 Te at 2.79 Å.", "These energies put the crystal 3 meV per atom above its competing phases of other formulas, which is within the functional's error, so it is taken as level with them, which narrows the chemical potentials' range or fixes them.", "At a charge of −1 the defect can capture a hole from the valence-band top, which frees 1.52 eV. The atoms then move, by 2.3 amu^½ Å in mass-weighted distance, and give 0.17 eV to phonons, so the emission peaks at 1.35 eV. Of that relaxation, 0.08 eV is the correction for the cell's size, mostly for the ions' polarisation beyond it. The motion and its forces are only those within the cell. By the forces that set off that motion, the phonons' mean energy is 22 meV, and so the Huang–Rhys factor is 7.4. That makes the band 0.14 eV wide at half its height in the cold, and 0.23 eV at 300 K. The two states' parabolas cross 2.7 eV up, which is the classical barrier to capture without light. Any error in HSE06's gap passes into these energies. Stiff modes rule the phonons' mean energy, so the Huang–Rhys factor is a lower bound. This isn't the light of a transition within Ni's own d or f shells, which wasn't calculated. In our tests in GaN, this method's emission peaks were 0.15 to 0.9 eV too low.", "With the Fermi level at the valence-band top, the formation energy is 3.62 eV at a charge of +4. By these runs that charge is never stable, and in a larger cell the defect may not keep it.", "At a charge of +2, where it isn't stable, the last carriers may be the band's own, which only so small a cell holds near the defect. The level (+1/0) lies inside r²SCAN's own valence band, and would leave the gap if it moved with that edge to HSE06's. An electron that might trap itself beside it wasn't sought. Only the nearest neighbours are listed, so longer bonds may be left out.", "Another form of this crystal is 1 meV per atom lower, so this one may be unstable to a distortion that this supercell can't hold."]}, "run_times": {"this_property": ["Our DFT code, r²SCAN single point, 2 runs (8 atoms): 7 s (45 k-points) and 14 s (144 k-points) on 4 vCPUs (AMD EPYC).", "Our DFT code, r²SCAN single point with band energies, 2 runs (8 atoms, 45 k-points): 6 s (bands at 4 k-points) and 11 s (bands at 48 k-points) on 4 vCPUs (AMD EPYC).", "Our DFT code, HSE06 single point with band energies (8 atoms, 45 k-points, bands at 2 k-points): 65 s on 16 vCPUs (AMD EPYC).", "Our DFT code, r²SCAN single point with band energies (8 atoms, 72 k-points, bands at 4 k-points): 13 s on 4 vCPUs (AMD EPYC).", "Our DFT code, r²SCAN DFPT Γ-point phonons, permittivity and Born charges with their ground state (8 atoms, 54 k-points, further k-points of its own for the field's response): 58 s on 16 vCPUs (AMD EPYC).", "pydefect, finite-size charge corrections, 37 runs: 2 to 3 s each on 4 vCPUs (AMD EPYC), summing to 98 s.", "Its runs, timed or not, include those on the perfect crystal, and any on an element, but not those behind its hull of competing phases."]}}